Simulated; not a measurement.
{"series": "Sb in place of the Si on the dangling bonds in a stack of SiO₂ on Si(110)", "what_changes": "the site", "about": "These values are gathered from the members' own records, and the series may have further members that aren't given here. A pair of members is compared in the methods that have both. The methods disagree on it if two put it in opposite orders, each by more than any stated margin, and it's otherwise too close to tell if one is within that margin. Signs are counted likewise. A percentage is null where the mean size is within the margin. Agreement between methods doesn't show that they're right.", "quantities": [{"quantity": "the energy that passivation takes up, in eV, with atoms exchanged with their elements and the Fermi level at mid-gap in Si", "methods_and_checks": ["Plane-wave PAW DFT, with waves that fade out about a cutoff of 510 eV and end at 561, the one k-point (¼, ¼, ¼) and 0.01 eV of Gaussian smearing. The meta-GGA r²SCAN and the screened hybrid HSE06 each relaxed all the atoms, at a fixed lattice. The learned potential PET-MAD proposed the forms. Each defect is in its lowest held charge, and a group such as OH is whole unless a note says otherwise. A layer's band edges are calculated apart, in the same functional on a k-mesh, and lined up by the potential at its inner atoms. They are the bulk material's, and lack a thin layer's confinement, though a monolayer's are those of the lone sheet. A crystal's have r²SCAN's shift from spin–orbit coupling, which nothing else has, and a glass's lie in the tails of its bands. Against 10 measured activation energies of H₂'s reaction with dangling bonds and of the H's loss, with zero-point terms, HSE06 was 0.35 eV off on average (16% of their size). That missed our marks, but beat predicting no change between like cases. The others' mean misses were: HISS 0.36 eV (17%), r²SCAN 0.39 eV (18%). At the Si and Ge of a channel, its barriers counted from H₂ in the gas were on average 0.33 eV too low (21%), and its energies to free an H atom 0.48 eV too high (18%). Some of the measured barriers count from H₂ dissolved in the oxide, which could move that first error by 0.1 eV (6%) either way. Those are all in Si, SiGe, SiC or SiO₂, and no other material's, passivant's or step's energy was checked. r²SCAN's anharmonic X–H stretches were on average 2.6% from 12 measured ones, some of them on free surfaces. That failed our check, as it did no better between like cases than predicting no change. Against 10 measured levels of dangling bonds at Si and SiC under SiO₂, HSE06 was 0.58 eV off on average (28% of the gap). That failed our check, as it did no better between like cases than predicting no change. On Si its +1/0 levels were on average 0.31 eV too low (28%), and its 0/−1 levels 0.13 eV too high (12%). On SiC those of a C adatom over a second-layer C, which may not be the measured centre, were 2.01 eV too high (62%). Against 46 measured levels of main-group defects in bulk crystals, placed in the middle of such stacks' channels, HSE06 gave a value for 43, and was 0.13 eV off on average (7% of the gap). That missed our marks, but beat predicting no change between like cases. Against 24 measured levels of transition metals placed likewise, HSE06 was 0.18 eV off on average (13% of the gap). That passed our check. Against 9 measured levels in insulators, which are less surely assigned, HSE06 gave a value for 7, and was 0.54 eV off on average (8% of the insulator's calculated gap), mostly too low. That missed our marks, but beat predicting no change between like cases. Against 36 measured valence offsets at insulators, HSE06 was 0.73 eV off on average (36% of their size), mostly too low. That missed our marks, but beat predicting no change between like cases. HSE06's isotropic hyperfine couplings were a median of 22% from 9 measured ones. That missed our marks, but beat predicting no change between like cases. For SiO₂ on Si(110), the HSE06 barrier for holes from Si into amorphous SiO₂, as a mean over its interfaces, is 0.91 eV (20%) under the median of 4 laboratories' measurements. For SiO₂ on Si(110), the HSE06 barrier for electrons from the valence edge of Si into amorphous SiO₂, as a mean over its interfaces, is 0.33 eV (8%) under the median of 2 laboratories' measurements."], "members": [{"member": "a dangling bond on Si, backed by three O, at H127, 4.3 Å into the amorphous SiO₂ from interface 2, Si(110) under SiO₂", "note": "At mid-gap HSE06 has the charge +1 when bare, and 0 with the passivant.", "HSE06": 1.93, "HISS": 2.23, "r²SCAN": 1.79}, {"member": "a dangling bond on Si, backed by two O and one Si, at H123, 1.4 Å into the amorphous SiO₂ from interface 1, Si(110) under SiO₂", "note": "At mid-gap HSE06 has the charge +1 when bare, and 0 with the passivant.", "HSE06": 1.2, "HISS": 1.32, "r²SCAN": 1.13}], "agreement": {"margin": 0.05, "all methods": {"on_each_member's_sign": {"agree": 2, "disagree": 0}, "on_each_pair's_order": {"agree": 1, "disagree": 0}}, "HISS against HSE06": {"on_each_member's_sign": {"agree": 2, "disagree": 0}, "on_each_pair's_order": {"agree": 1, "disagree": 0}, "mean_difference": 0.21, "mean_absolute_difference_as_percent_of_the_mean_size": 13.4, "mean_absolute_difference_in_changes_between_members_as_percent_of_their_mean_size": 24.7}, "r²SCAN against HSE06": {"on_each_member's_sign": {"agree": 2, "disagree": 0}, "on_each_pair's_order": {"agree": 1, "disagree": 0}, "mean_difference": -0.105, "mean_absolute_difference_as_percent_of_the_mean_size": 6.7, "mean_absolute_difference_in_changes_between_members_as_percent_of_their_mean_size": 9.6}}}]}